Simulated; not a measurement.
{"material": "amorphous Ta₅₉Si₃₁Sr₁₀ oxide", "family": "amorphous high-κ oxides", "design": {"base": "Ta", "second": "Sr", "second_percent": 10, "third": "Si", "third_percent": 31, "fourth": null, "fourth_percent": 0, "nitrogen": 0}, "nominal_atomic_percent": {"O": 68.7, "Si": 9.7, "Sr": 3.13, "Ta": 18.47}, "method": "One cell of this glass, which learned potentials quenched from the melt and DFT then relaxed. One cell's values scatter about the glass's. Springs kept the hot anions from pairing. So fast a quench leaves more disorder than a real glass has, and the composition may really crystallise or unmix. VASP then calculated the cells in r²SCAN+rVV10 at one k-point, without spin. A cell counts as relaxed if no force is over 0.15 eV/Å. A learned potential proposes how the ions follow a strain or a field, and directions in which it slides are pinned. That can leave one cell's modulus a fifth too high. The moduli are Voigt's averages, an upper bound. Neighbours are counted within 1.32 times the cation's usual distance to its three nearest anions, and their means are over the cations. The mean bond length averages each kind of bond's median. The formation energy is from the elements' crystals and molecules, whose runs had their own cutoff and k-meshes, with no correction. The electrons' responses are plain r²SCAN's. The spectrum is of independent electrons on a finer mesh, with the empty bands raised by HSE06's shift. Tauc's line is fitted where α is 30,000 to 200,000 per cm, and no gap is given where it ends well below the cells' lowest transitions. The index is at 633 nm, from ε∞ in a finite field, with that spectrum's dispersion.", "check_against_measurements": {"summary": "Against measurements on dense films and bulk glasses of oxides and oxynitrides, this method's mean error, and its root-mean-square error in a change, were: density 1% low and 5% (45 cases); Young's modulus 18% low and 21% (29 cases); index 1% high and 3% (34 cases); dielectric constant κ 3% low and 37% (76 cases); Tauc gap 13% low and 23% (31 cases, and 1 with no value). Over amorphous materials of all sorts, they were 1% high and 2% for 50 bond lengths, and 1% high and 13% for 53 coordination numbers. No formation energy or thermal conductivity was compared.", "properties": {"density": {"bar": "met", "least_change_taken_as_resolved": "12%"}, "Young's modulus": {"bar": "missed, with an error in a change of 21% (23% among films), against a bar of 11% and 64% for predicting no change", "least_change_taken_as_resolved": "26%"}, "refractive index": {"bar": "missed, with an error in a change of 4.1% among films, against a bar of 3.5% and 19% for predicting no change", "least_change_taken_as_resolved": "7%"}, "dielectric constant κ": {"bar": "missed, with an error in a change of 37% (45% among films), against a bar of 15% and 90% for predicting no change", "least_change_taken_as_resolved": "57%"}, "Tauc gap": {"bar": "missed, with an error in a change of 23%, against a bar of 9% and 39% for predicting no change", "least_change_taken_as_resolved": "26%"}, "mean bond length": {"bar": "missed, with an error in a change of 2.7% among films, against a bar of 2% and 22% for predicting no change", "least_change_taken_as_resolved": "4%"}, "mean coordination number": {"bar": "missed, with an error in a change of 13% (15% among films), against a bar of 10% and 69% for predicting no change", "least_change_taken_as_resolved": "17%"}}}, "atoms_in_the_cell": {"O": 68, "Si": 10, "Sr": 3, "Ta": 18}, "density_g_per_cm3": 5.803, "youngs_modulus_gpa": 80.078, "mean_coordination": 5.129, "mean_bond_length_angstrom": 1.977, "formation_energy_ev_per_atom": -3.028, "static_dielectric_constant": 12.025, "refractive_index": 1.884, "tauc_gap_ev": 4.785, "bulk_modulus_gpa": 62.381, "shear_modulus_gpa": 31.133, "electronic_dielectric_constant": 3.431, "hse06_gap_between_levels_at_gamma_ev": 4.479, "failures": [], "structure_from_the_learned_potential": {"cubic_cell_side_angstrom": 11.233, "positions_angstrom": {"O": [[4.365, 10.987, 4.695], [5.773, 1.686, 1.352], [5.235, 4.251, 6.383], [3.794, 4.343, 8.597], [7.401, 0.621, 8.582], [10.658, 3.391, 3.728], [6.768, 6.76, 6.464], [0.611, 9.737, 9.238], [4.885, 7.499, 9.605], [3.332, 5.21, 3.997], [0.531, 0.65, 7.896], [10.243, 0.378, 10.083], [0.164, 6.3, 0.547], [7.918, 0.036, 11.135], [1.103, 6.976, 7.116], [3.469, 0.329, 0.959], [5.181, 2.886, 4.111], [3.089, 5.576, 11.059], [2.095, 10.38, 5.844], [9.332, 0.586, 2.139], [9.986, 5.765, 2.543], [4.17, 2.54, 10.789], [2.88, 9.614, 10.539], [4.786, 4.209, 1.721], [2.716, 1.979, 3.671], [1.476, 7.507, 9.9], [9.263, 10.522, 6.763], [2.371, 7.066, 2.435], [2.02, 3.76, 2.121], [9.503, 8.018, 7.392], [6.126, 5.199, 10.899], [10.612, 4.878, 6.219], [0.546, 0.499, 3.253], [9.819, 9.691, 0.766], [7.231, 0.14, 5.51], [3.629, 1.496, 6.726], [7.737, 2.226, 4.049], [8.011, 4.9, 4.647], [7.396, 7.474, 8.926], [7.733, 3.957, 1.503], [1.034, 1.781, 5.635], [0.56, 6.009, 4.157], [0.731, 3.195, 7.901], [9.292, 7.039, 4.867], [5.587, 9.26, 6.806], [2.48, 4.76, 6.437], [7.623, 7.24, 2.656], [1.647, 0.672, 10.309], [11.111, 8.521, 2.763], [5.455, 8.269, 4.11], [5.453, 0.357, 10.32], [7.004, 2.484, 10.289], [2.735, 8.883, 7.931], [9.825, 1.975, 6.8], [0.179, 8.771, 5.467], [3.041, 7.834, 4.881], [1.089, 10.35, 1.167], [4.781, 7.158, 1.64], [0.463, 5.269, 9.266], [9.898, 7.076, 9.851], [7.14, 2.514, 6.576], [8.887, 9.457, 9.543], [7.646, 8.828, 5.098], [6.653, 10.643, 3.177], [5.686, 5.804, 4.033], [4.264, 6.579, 7.17], [9.53, 10.322, 4.09], [0.266, 2.233, 1.091]], "Si": [[4.651, 1.191, 0.277], [0.427, 0.097, 9.373], [2.01, 8.905, 9.363], [3.958, 4.979, 7.152], [2.251, 10.828, 0.195], [9.26, 10.473, 10.723], [8.917, 7.994, 8.886], [0.23, 1.958, 7.009], [6.994, 0.866, 10.152], [0.214, 6.581, 10.19]], "Sr": [[1.934, 3.493, 10.603], [8.464, 6.184, 0.736], [5.106, 2.443, 8.35]], "Ta": [[9.555, 8.855, 5.681], [10.051, 5.118, 4.318], [8.114, 0.459, 3.546], [0.531, 6.819, 2.433], [4.124, 6.915, 3.451], [2.76, 0.825, 5.341], [6.276, 3.476, 0.637], [10.743, 10.403, 2.356], [3.68, 3.657, 3.102], [7.267, 6.962, 4.385], [6.593, 3.585, 5.105], [5.872, 9.959, 4.939], [5.776, 7.615, 7.741], [8.29, 0.876, 6.95], [1.93, 8.492, 6.197], [0.845, 5.106, 7.32], [0.748, 2.374, 2.778], [4.643, 6.4, 11.103]]}}, "structure_relaxed_by_dft": {"cubic_cell_side_angstrom": 11.184, "positions_angstrom": {"O": [[4.334, 10.914, 4.619], [5.78, 1.675, 1.366], [5.175, 4.233, 6.406], [3.651, 4.347, 8.563], [7.348, 0.603, 8.515], [10.562, 3.341, 3.734], [6.745, 6.749, 6.458], [0.644, 9.673, 9.19], [4.81, 7.459, 9.567], [3.322, 5.181, 3.99], [0.53, 0.628, 7.832], [10.241, 0.387, 10.05], [0.146, 6.291, 0.552], [7.898, 0.062, 11.084], [1.1, 6.954, 7.134], [3.474, 0.313, 0.996], [5.088, 2.866, 4.128], [3.03, 5.529, 11.059], [2.09, 10.34, 5.857], [9.317, 0.607, 2.117], [9.963, 5.733, 2.542], [4.155, 2.525, 10.765], [2.904, 9.543, 10.533], [4.77, 4.209, 1.703], [2.695, 1.936, 3.579], [1.507, 7.448, 9.859], [9.218, 10.509, 6.716], [2.387, 7.057, 2.441], [1.922, 3.81, 2.18], [9.439, 7.994, 7.348], [6.077, 5.146, 10.791], [10.547, 4.844, 6.231], [0.578, 0.45, 3.306], [9.777, 9.636, 0.761], [7.182, 0.162, 5.444], [3.623, 1.498, 6.657], [7.646, 2.264, 4.007], [8.005, 4.888, 4.647], [7.338, 7.483, 8.923], [7.737, 3.967, 1.474], [1.038, 1.81, 5.574], [0.579, 5.977, 4.174], [0.752, 3.161, 7.888], [9.275, 7.011, 4.848], [5.581, 9.257, 6.764], [2.44, 4.746, 6.347], [7.599, 7.194, 2.638], [1.692, 0.651, 10.241], [11.057, 8.478, 2.787], [5.459, 8.179, 4.099], [5.425, 0.336, 10.279], [6.971, 2.476, 10.219], [2.791, 8.843, 7.912], [9.786, 1.995, 6.747], [0.196, 8.744, 5.457], [3.053, 7.806, 4.859], [1.086, 10.3, 1.164], [4.8, 7.099, 1.637], [0.423, 5.229, 9.251], [9.864, 7.084, 9.801], [7.088, 2.543, 6.535], [8.861, 9.461, 9.474], [7.622, 8.799, 5.064], [6.637, 10.56, 3.121], [5.701, 5.694, 4.077], [4.218, 6.571, 7.121], [9.465, 10.309, 4.067], [0.315, 2.129, 1.096]], "Si": [[4.646, 1.174, 0.3], [0.459, 0.083, 9.313], [2.052, 8.848, 9.337], [3.884, 4.976, 7.114], [2.265, 10.77, 0.211], [9.239, 10.447, 10.678], [8.867, 7.988, 8.843], [0.237, 1.949, 6.959], [6.961, 0.855, 10.083], [0.216, 6.562, 10.149]], "Sr": [[1.896, 3.456, 10.523], [8.463, 6.18, 0.72], [5.049, 2.457, 8.316]], "Ta": [[9.518, 8.853, 5.648], [10.02, 5.086, 4.328], [8.053, 0.498, 3.493], [0.54, 6.781, 2.442], [4.116, 6.862, 3.441], [2.755, 0.804, 5.279], [6.268, 3.465, 0.625], [10.707, 10.356, 2.356], [3.638, 3.637, 3.059], [7.266, 6.916, 4.376], [6.506, 3.637, 5.067], [5.859, 9.905, 4.879], [5.732, 7.612, 7.713], [8.235, 0.92, 6.888], [1.942, 8.446, 6.191], [0.844, 5.071, 7.312], [0.732, 2.337, 2.801], [4.596, 6.344, 11.059]]}}, "run_times": ["melt and quench on the learned potential PET-MAD-S 1.6 (with VASP's single points, to correct its pressure), 6 runs (96 to 99 atoms): 4,209 to 9,632 s each on 4 vCPUs (AMD EPYC, Intel Xeon).", "r²SCAN+rVV10 relaxation in VASP, 6 runs (96 to 99 atoms): 446 to 1,590 s each on 16 vCPUs (AMD EPYC).", "r²SCAN response to a field in VASP, 4 runs (96 to 99 atoms): 1,288 to 2,613 s each on 16 vCPUs (AMD EPYC, Intel Xeon).", "r²SCAN response to a field in VASP (again, by damped steps, as the Born charges had missed their sum rule), 2 runs (96 to 99 atoms): 2,169 to 3,886 s each on 16 vCPUs (AMD EPYC, Intel Xeon).", "r²SCAN+rVV10 force constants in VASP, 4 runs (96 to 99 atoms): 541 to 961 s each on 16 vCPUs (AMD EPYC).", "r²SCAN+rVV10 elastic constants in VASP, 6 runs (96 to 99 atoms): 895 to 1,697 s each on 16 vCPUs (AMD EPYC, Intel Xeon).", "HSE06 levels in VASP, 4 runs (96 to 99 atoms): 265 to 303 s each on 16 vCPUs (AMD EPYC, Intel Xeon).", "r²SCAN optical spectrum in VASP, 4 runs (96 to 99 atoms): 664 to 1,062 s each on 16 vCPUs (AMD EPYC)."]}